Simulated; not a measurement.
{"series": "Al(N(CH3)2)3F*, on the clean faces of conductors", "what_changes": "the face", "about": "These values are gathered from the members' own records, and the series may have further members that aren't given here. A pair of members is compared in the methods that have both. The methods disagree on it if two put it in opposite orders, each by more than any stated margin, and it's otherwise too close to tell if one is within that margin. Signs are counted likewise. A percentage is null where the mean size is within the margin. Agreement between methods doesn't show that they're right.", "quantities": [{"quantity": "the energy of Al(solid) + 6 CH4(g) + 3 NH3(g) + HF(g) → Al(N(CH3)2)3F* + 8 H2(g), in eV", "methods_and_checks": ["Plane-wave PAW DFT. rev-vdW-DF2 made the structures and vibrations, from starts that learned potentials proposed, and r²SCAN+rVV10, optB88-vdW and RPBE are single points on those structures. optB88-vdW is close kin to rev-vdW-DF2, so their agreement shows little, and RPBE has no dispersion, so it binds large fragments too weakly. A star marks what is adsorbed. Each fragment is alone in its cell on a clean face, where a film that grows is crowded and rough. Energies are electronic, with no zero-point energy unless they say so. Against 9 binding energies of H, O and small molecules on Ru, Rh and Ir, derived from measurements, the mean absolute error was 0.33 eV (29% of the mean size) in rev-vdW-DF2, 0.49 (43%) in r²SCAN+rVV10, 0.33 (29%) in optB88-vdW and 0.29 (25%) in RPBE. In rev-vdW-DF2, all of them were too strong. RPBE's error is mostly that of NH₃ and two alkanes, which it binds too weakly or not at all. In rev-vdW-DF2, 7 differences between them of over 0.2 eV (0.61 on average) were 25% off, and 100% had the right sign. So rev-vdW-DF2 missed our pass mark (0.2 eV and 25%, with differences under 50% off and 85% right in sign). Trends between faces are barely tested. No measured case had a halogen, a precursor or a large ligand, or was on Mo or a compound. In all 26 whole reactions that were checked against tabulated enthalpies (of metal halides, carbonyls and RuO₄), all four methods put the way from the gaseous precursor to the film too far uphill, by a mean 1.6 to 1.9 eV a molecule (47% to 57% of the mean size). Their spread doesn't show this error, and how it's shared among the steps is unknown."], "members": [{"member": "Al₃Ta(110)", "rev-vdW-DF2": 0.43, "r²SCAN+rVV10": 0.92, "optB88-vdW": -0.11, "RPBE": 4.14}, {"member": "Al₃Ti(110)", "rev-vdW-DF2": 0.78, "r²SCAN+rVV10": 1.31, "optB88-vdW": 0.22, "RPBE": 4.43}, {"member": "D0₂₃-ZrAl₃(110)", "rev-vdW-DF2": 0.39, "r²SCAN+rVV10": 0.85, "optB88-vdW": -0.15, "RPBE": 4.04}, {"member": "IrAl(110)", "rev-vdW-DF2": 0.9, "r²SCAN+rVV10": 1.25, "optB88-vdW": 0.31, "RPBE": 5.01}, {"member": "RhAl(110)", "rev-vdW-DF2": 1.04, "r²SCAN+rVV10": 1.35, "optB88-vdW": 0.47, "RPBE": 5.17}, {"member": "RuAl(100)", "rev-vdW-DF2": -0.26, "r²SCAN+rVV10": 0.22, "optB88-vdW": -0.82, "RPBE": 3.51}, {"member": "RuAl(110)", "rev-vdW-DF2": 0.76, "r²SCAN+rVV10": 1.05, "optB88-vdW": 0.3, "RPBE": 5.06}, {"member": "γ-TiAl(110)", "rev-vdW-DF2": 0.58, "r²SCAN+rVV10": 1.06, "optB88-vdW": 0.01, "RPBE": 4.12}], "agreement": {"margin": 0.05, "all methods but RPBE": {"on_each_member's_sign": {"agree": 4, "disagree": 3, "too_close_to_tell": 1}, "on_each_pair's_order": {"agree": 22, "disagree": 2, "too_close_to_tell": 4}}, "all methods": {"on_each_member's_sign": {"agree": 4, "disagree": 3, "too_close_to_tell": 1}, "on_each_pair's_order": {"agree": 21, "disagree": 2, "too_close_to_tell": 5}}, "r²SCAN+rVV10 against rev-vdW-DF2": {"on_each_member's_sign": {"agree": 7, "disagree": 1}, "on_each_pair's_order": {"agree": 23, "disagree": 1, "too_close_to_tell": 4}, "mean_difference": 0.424, "mean_absolute_difference_as_percent_of_the_mean_size": 66.0, "mean_absolute_difference_in_changes_between_members_as_percent_of_their_mean_size": 23.2}, "optB88-vdW against rev-vdW-DF2": {"on_each_member's_sign": {"agree": 5, "disagree": 2, "too_close_to_tell": 1}, "on_each_pair's_order": {"agree": 25, "disagree": 0, "too_close_to_tell": 3}, "mean_difference": -0.549, "mean_absolute_difference_as_percent_of_the_mean_size": 85.4, "mean_absolute_difference_in_changes_between_members_as_percent_of_their_mean_size": 8.9}, "RPBE against rev-vdW-DF2": {"on_each_member's_sign": {"agree": 7, "disagree": 1}, "on_each_pair's_order": {"agree": 24, "disagree": 0, "too_close_to_tell": 4}, "mean_difference": 3.86, "mean_absolute_difference_as_percent_of_the_mean_size": 600.4, "mean_absolute_difference_in_changes_between_members_as_percent_of_their_mean_size": 71.1}}}]}